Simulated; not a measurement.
{"formula": "Mn3Fe", "space_group": "Cmcm", "property": "optical response and colour of a metal", "method": {"name": "r²SCAN", "program": "dft", "known_error": "In our tests on 21 metals, its reflectance near 633 nm missed the measured one by 4 percentage points in the median, but by 19 to 28 in copper, TiN and AuAl₂, and in an earlier test by 38 in VN."}, "notes": ["The spectrum is that of independent particles, without local fields or spin–orbit coupling. The free electrons' damping isn't calculated, but taken as 0.1 eV. The transitions between bands are smeared by 0.1 eV, and their lifetimes, which would smooth peaks and dips, are left out.", "A reflectance is a flat surface's at normal incidence, and the colour is that of its mirror reflection in daylight. They and ε are means over polarisations. The film is free-standing and has that mean ε, and the sunlight is AM1.5G. The sphere is far smaller than the wavelength, and a value for a range is a mean over photon energy.", "These are the figures of the magnetic order that is given, and can change much with that order. The plasma energy and colour can be far off if the moments are false.", "The lowest plasmon is taken as the first energy at which ε₁ rises through zero with an ε₂ under 2, or under 5 if that zero is sharp. The strongest peak of energy loss can lie far higher. Over 8 eV ε₁ often grazes zero, so the plasmon can be many eV wide, and another zero could have counted. Its energy hasn't been tested against measurement.", "The remaining notes are on the crystal's structure and ground state.", "r²SCAN puts the magnetic metals Cr, Fe and Co too low in energy beside many of their compounds, so one that has been made can seem unstable, most of all where that element is among its competing phases.", "A non-collinear magnetic order, of which none was calculated, may be lower.", "r²SCAN can give a metal moments that are too large, or that the real one lacks, and can choose the wrong order.", "r²SCAN's large moments on Mn made several metals' volumes over 5% too large in our tests."], "values": {"unscreened_plasma_energy_of_free_electrons_eV": 3.09, "least_unscreened_plasma_energy_over_polarisations_eV": 2.45, "polarisation_of_plasmon_and_onset": "along c", "lowest_plasmon_eV": 8.27, "interband_onset_eV": null, "reflectance_percent": {"450 nm": 56, "550 nm": 56, "633 nm": 57, "650 nm": 57}, "permittivity_at_633_nm": {"ε1": 2.7, "ε2": 27}, "interband_ε2": {"0.5 eV": 52, "0.75 eV": 48, "1 eV": 38, "1.25 eV": 32, "1.5 eV": 30, "2 eV": 27, "3 eV": 19, "5 eV": 7.0}, "colour_CIELAB": {"L*": 80, "a*": 1, "b*": 0, "C*": 1}, "sunlight_absorbed_by_an_opaque_piece_percent": 41, "daylight_through_a_10_nm_film_percent": 18, "width_of_hyperbolic_range_eV": 0.0, "absorption_of_a_small_sphere_in_water_um2_per_um3": {"400 to 700 nm": 12, "700 to 1350 nm": 4.4}, "mean_interband_ε2_from_800_to_2500_nm": 39}, "structure": {"cell": {"a": 5.525, "b": 8.753, "c": 4.334}, "sites": [["Mn", "4c", 0, 0.1577, 0.25], ["Mn", "8g", 0.2475, 0.8999, 0.25], ["Fe", "4c", 0, 0.6404, 0.25]], "relaxed_in": "r²SCAN", "starting_structure": "a calculated one from the Open Quantum Materials Database"}, "ground_state": {"method": "r²SCAN", "program": "dft", "energy_above_hull_meV_per_atom": 84, "magnetic_order": "ferrimagnetic"}, "notes_on_the_results": {"notes": ["The DFT code found the electrons' ground state again for the spectrum, with its own PAW datasets, at the structure that an earlier build had relaxed. The spectrum's ε₁ includes, at each photon energy, the part from the empty bands above those that are summed, and from the atoms' cores where their datasets allow that.", "The free electrons' plasma energy is 3.09 eV (2.4 along a, 2.6 along b and 4.0 along c). The plasmon is given for light polarised along c, where the crystal conducts best. That polarisation's ε₁ first rises through zero at 1.14 eV, but with an ε₂ of 27 that is too damped to count as a plasmon. The lowest zero that is sharp, or has little loss, is the plasmon at 8.27 eV.", "For light polarised along c, the ε₂ of the transitions between bands is already over 1 at 0.3 eV, the lowest energy that is looked at, so no onset is given. A clear window, in which it stays under 1 just above the plasmon, is looked for only where the plasmon lies under 5 eV.", "The absorption of a small sphere of it in water has no strong, clear peak between 0.5 and 5 eV, but rises to 77 μm² per μm³ by 5 eV. The sphere's plasmon needs ε₁ near −3.5 and a small ε₂.", "From 0.32 eV to 1.14 eV, ε₁ is negative for one polarisation and positive for another, and that is the widest of several such stretches. But to count as hyperbolic it has to be larger in size than ε₂ in both, and no such range is 0.05 eV wide. Within that stretch it comes nearest at 0.64 eV, where ε is 13 + 63i along a, 24 + 52i along b and −18 + 38i along c.", "The remaining notes are on the crystal's structure and ground state.", "The crystal's relaxation began in space group P6_3/mmc with 8 atoms in the primitive cell, and didn't keep that symmetry.", "Another structure of this formula, one built by analogy with a form of FeNi₃, in space group P4/mmm, lies 34 meV per atom below the crystal."]}, "run_times": {"this_property": ["r²SCAN single point with independent-particle optics (8 atoms, 864 k-points, 74 empty bands, k·p interpolation between 432 of the k-points, spin-polarised): 4.1 min on 16 vCPUs (Intel Xeon)."]}}